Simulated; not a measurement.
{"formula": "Ta3Sn", "space_group": "Pm-3n", "property": "Raman spectrum", "method": {"name": "harmonic modes at Γ, from force constants by perturbation theory in r²SCAN", "program": "The DFT code, with our own scripts for the modes and their symmetries", "known_error": "In our tests on 8 metals, half of 23 measured Raman lines were met within 2.1%, but three were 13 to 15% off."}, "notes": ["The lines' areas aren't calculated.", "The k-points can move a metal's low modes far: in our tests a denser mesh raised one by half in one metal, and made a large imaginary one real in another.", "The values leave out spin–orbit coupling."], "caution": "Some of these results are doubtful; see the notes after them.", "values": {"lines_allowed_by_symmetry": 2, "strongest_line_cm-1": null, "strongest_line_percent_of_area": null, "strongest_line_efficiency_1e-9_per_cm_per_sr": null, "total_efficiency_1e-9_per_cm_per_sr": null, "lines": [{"frequency_cm-1": 93, "symmetry": "T2g", "kinetic_energy_and_motion": "Ta 100%"}, {"frequency_cm-1": 177, "symmetry": "Eg", "kinetic_energy_and_motion": "Ta 100%"}], "optical_modes_by_where_symmetry_allows_them": {"Raman": "Eg + T2g", "infrared": "2T1u", "neither Raman nor infrared": "A2g + T1g + 2T2u"}}, "structure": {"cell": {"a": 5.293}, "sites": [["Ta", "6c", 0.25, 0, 0.5], ["Sn", "2a", 0, 0, 0]], "relaxed_in": "r²SCAN", "starting_structure": "a measured one from the Crystallography Open Database"}, "ground_state": {"method": "r²SCAN", "program": "dft", "energy_above_hull_meV_per_atom": 0, "magnetic_order": "none"}, "notes_on_the_results": {"notes": ["In r²SCAN the crystal has no gap, so any laser would be in resonance.", "A separate calculation of its harmonic spectrum, by frozen waves, found no imaginary mode at its own wavevectors."]}, "run_times": {"this_property": ["r²SCAN DFPT Γ-point phonons with their ground state (8 atoms, 686 k-points): 2.8 min on 16 vCPUs (AMD EPYC)."]}}